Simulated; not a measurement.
{"formula": "ErPN2", "space_group": "P2_1/m", "property": "refractive index and optical absorption", "method": {"name": "r²SCAN by independent particles, moved to HSE06's gap, without excitons, local fields, phonons or spin–orbit coupling", "program": "our DFT code", "known_error": "We have no test with 4f electrons held in the core, and in our tests on 54 other crystals with direct gaps over 1.2 eV, it missed the refractive index measured below the gap by 3% on average."}, "notes": ["The onsets share the error of HSE06's gap. In our tests on six semiconductors with 4f electrons in the core, HSE06's gap was narrower than the measured one, mostly an edge of absorption, by 0.35 eV on average and by up to 0.6.", "The remaining notes are on the crystal's structure and ground state.", "Er is calculated as trivalent, with its 4f electrons held in the core, so their moment and levels are left out. Its PAW file is pslibrary's, regenerated with an added f projector that was set by agreement with VASP."], "caution": "Some of these results are doubtful; see the notes after them.", "structure": {"cell": {"a": 5.67, "b": 3.52, "c": 6.15, "beta": 112.87}, "sites": [["Er", "2e", 0.0572, 0.25, 0.2741], ["P", "2e", 0.4894, 0.25, 0.8812], ["N", "2e", 0.2071, 0.25, 0.6759], ["N", "2e", 0.7539, 0.25, 0.8417]], "relaxed_in": "r²SCAN", "starting_structure": "a calculated one from the Alexandria database"}, "values": {"refractive_index_at_long_wavelengths": 2.55, "electronic_permittivity": 6.58, "refractive_index_at_589_nm": 2.24, "refractive_index_at_589_nm_by_polarisation": {"along b": 1.86, "nearly perpendicular to the ab plane": 2.4, "at 8° from a": 2.47}, "birefringence_at_long_wavelengths": 0.646, "birefringence_at_589_nm": 0.613, "abbe_number": null, "onset_of_direct_absorption_at_1_per_μm_eV": 1.04, "onset_above_band_gap_eV": 0.22, "onset_of_direct_absorption_at_10_per_μm_eV": 4.17, "direct_absorption_at_589_nm_per_μm": 7.9, "efficiency_of_an_ideal_solar_cell_0.5_μm_thick_by_direct_absorption_percent": 21.7}, "ground_state": {"method": "r²SCAN", "program": "our DFT code", "energy_above_hull_meV_per_atom": 120, "magnetic_order_without_4f_moments": "none"}, "notes_on_the_results": {"notes": ["Every transition is moved up by 0.57 eV, which makes the least direct gap 1.04 eV, as in HSE06. The band gap in HSE06 is 0.82 eV, and without phonons nothing is absorbed between the two.", "The transition across r²SCAN's least direct gap, at Γ, is weak: its Kane energy 2|p|²/m is 0.22 eV, as a mean over polarisations. No transition at that point up to 3.0 eV higher has a mean Kane energy of 1 eV.", "Some polarisation reaches 1 per μm at 1.04 eV, and at 3.35 eV all of them do, a spread of 2.31 eV. The first polarisation lies along b and the last nearly perpendicular to the ab plane, 90° apart. In between, the strongest absorption falls back to 1.7 per μm, at 2.80 eV.", "Up to 8 eV, the mean ε₂, smoothed by 0.1 eV, has peaks of 2.8 at 1.2 eV and 7.6 at 7.2 eV.", "Light of 589 nm lies above the direct gap, so the index there is the real part of a complex one, which we haven't tested and which can change fast with the wavelength. The mean index doesn't rise from 656 nm to 486, where it is 2.31 and 2.27, so it has no Abbe number.", "The mean indices, the absorption, its onsets and the efficiency are from n and k averaged over the three principal polarisations, whose permittivities are the eigenvalues of the complex tensor. The electronic permittivity is the mean of those eigenvalues in the static limit, and so needn't be the mean index squared. At 589 nm the three polarisations have indices of 1.86, 2.40 and 2.47, and coefficients 4πk/λ of 24, 0.08 and 0.05 per μm. The onsets that are given for single polarisations are for linear ones, which needn't be these. Where the polarisations differ much, a real film or powder can be far from their mean, depending on its grains' size and orientation.", "Sunlight (AM1.5G) offers 53.1 mA/cm² above the band gap of 0.82 eV, of which a film 500 nm thick on a mirror, with no reflection at its front, absorbs 44.3 by direct transitions. With only the radiative loss of a perfect absorber with that gap, a film's efficiency would be 21.7%. That is as uncertain as the absorption near the edge.", "The shift exceeds the gap that it corrects, so the strength of the absorption near the edge is uncertain. The 4f electrons of Er are held in the core, so every transition from or to them is missing, and the real crystal can absorb light below these onsets.", "The remaining notes are on the crystal's structure and ground state.", "In r²SCAN, a gap as narrow as this crystal's is often half the real one, or less."]}, "run_times": {"this_property": ["Our DFT code, HSE06 single point with band energies (8 atoms, 128 k-points, bands at 3 k-points): 72 s on 16 vCPUs (Intel Xeon).", "Our DFT code, r²SCAN single point with independent-particle optics (8 atoms, 270 k-points, 135-point k-mesh for the optics, 61 bands, k·p interpolation between the k-points): 1.8 min on 4 vCPUs (Intel Xeon).", "Our DFT code, r²SCAN single point with independent-particle optics (8 atoms, 270 k-points, 1 k-point for the optics, 20 empty bands): 18 s on 4 vCPUs (Intel Xeon).", "Together these used 28 vCPU-minutes."]}}